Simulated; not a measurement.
{"formula": "Sc3IrO", "space_group": "Pm-3m", "property": "relaxed structure and formation energy", "method": {"name": "r²SCAN", "program": "dft", "known_error": "On compounds other than oxides and halides in our tests, it missed measured formation enthalpies by 0.06 eV per atom and volumes by 1.6% on average. Its competing phases and elements may have used any of our builds. Put on one zero, their energies agreed within 0.13 meV per atom in nine of ten, but about one magnetic run in fifty ended in another state."}, "notes": ["A learned potential took the relaxation's first steps, and DFT finished it. No distortion of lower symmetry was looked for, except any that an order of spins or orbitals brings, so the crystal may be unstable against one.", "The values with spin–orbit coupling rest on a further run, with no atom moved. All the others leave it out.", "The hull is built from a list of measured and predicted phases of these elements, in the same method. Most of those were relaxed by a learned potential and then loosely by DFT, which in a few left the potential's cell as it was.", "In our tests the cohesive energies of 22 transition metals missed by 0.4 eV per atom on average, and a compound carries its elements' errors in proportion.", "The states at the Fermi level are averaged over about 0.1 eV.", "The formation energy is relative to hcp Sc (ferromagnetic in r²SCAN, unlike the real metal; the moments lower that metal by about 40 meV per Sc atom), fcc Ir and O₂ molecules."], "structure": {"cell": {"a": 4.291}, "sites": [["Sc", "3c", 0, 0.5, 0.5], ["Ir", "1a", 0, 0, 0], ["O", "1b", 0.5, 0.5, 0.5]], "relaxed_in": "r²SCAN", "before_relaxation": {"source": "a calculated one from the Alexandria database", "space_group": "Pm-3m", "cell": {"a": 4.317}, "sites": [["Sc", "3c", 0, 0.5, 0.5], ["Ir", "1a", 0, 0, 0], ["O", "1b", 0.5, 0.5, 0.5]]}}, "values": {"formation_energy_eV_per_atom": -1.703, "energy_above_hull_meV_per_atom": 116, "cohesive_energy_eV_per_atom": 6.11, "band_gap_eV": 0.0, "states_at_fermi_level_per_eV_per_atom": 1.01, "unenhanced_sommerfeld_coefficient_mJ_per_K2_per_mol_of_atoms": 2.39, "density_g_per_cm3": 7.21, "volume_Å3_per_atom": 15.8, "magnetic_order": "none", "formation_energy_with_spin_orbit_eV_per_atom": -1.706, "band_gap_with_spin_orbit_eV": 0.0, "states_at_fermi_level_with_spin_orbit_per_eV_per_atom": 0.98, "dimensions_of_bonding": 3, "is_polar": false, "nearest_neighbours_Å": {"Sc–O": 2.15, "Sc–Ir": 3.03}, "neighbours": {"Sc": "2 O at 2.15 Å (180° apart), 8 Sc at 3.03 Å and 4 Ir at 3.03 Å", "Ir": "12 Sc at 3.03 Å [cuboctahedron]", "O": "6 Sc at 2.15 Å [OSc₆ octahedron]"}, "lowest_mixture_of_other_formulas": [{"formula": "Sc11Ir4", "space_group": "Fm-3m", "share_of_atoms": 0.571, "formation_energy_eV_per_atom": -0.746, "structure_is_from": "the Materials Project"}, {"formula": "Sc2O3", "space_group": "Ia-3", "share_of_atoms": 0.333, "formation_energy_eV_per_atom": -3.857, "structure_is_from": "the Materials Project"}, {"formula": "ScIr", "space_group": "Pm-3m", "share_of_atoms": 0.095, "formation_energy_eV_per_atom": -1.122, "structure_is_from": "the Materials Project"}], "energy_above_that_mixture_meV_per_atom": 116}, "notes_on_the_results": {"notes": ["Another structure of this formula, one built by analogy with a form of Sc₃AuO, in space group R-3c, lies 98 meV per atom below the crystal. That structure has a formation energy of −1.801 eV per atom and 16.1 Å³ per atom, and is listed with 10 atoms in its primitive cell. On its own mesh of k-points, that structure's gap is zero in r²SCAN (a full calculation may find another magnetic order, and a gap that differs by about 1 eV).", "Weak moments appear on a coarse mesh of k-points, but not on the finest."]}, "run_times": {"relaxation_and_ground_state": ["The learned potential PET-MAD, first guess at the structure, which DFT may not use (5 atoms): 12 s on 4 vCPUs (AMD EPYC).", "r²SCAN single point, 17 runs: from 3 s (5 atoms, 500 k-points, light settings) to 24 s (10 atoms, 216 k-points, spin-polarised, light settings) on 4 vCPUs (AMD EPYC), summing to 3.1 min.", "r²SCAN relaxation, 2 runs (5 atoms, 500 k-points, spin-polarised, 4 steps): 13 to 14 s each on 4 vCPUs (AMD EPYC).", "r²SCAN single point with band energies (5 atoms, 9×9×9 k-mesh, bands at 118 k-points): 7 s on 4 vCPUs (AMD EPYC).", "r²SCAN single point with density of states (5 atoms, 256 k-points, 2,048-point k-mesh for the density of states): 8 s on 4 vCPUs (AMD EPYC).", "r²SCAN+SOC single point with density of states (5 atoms, 256 k-points, 2,048-point k-mesh for the density of states): 8 s on 16 vCPUs (AMD EPYC).", "Together these used 18 vCPU-minutes."]}}